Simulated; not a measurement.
{"formula": "Sr2Pt4SnAs3", "space_group": "P-4m2", "property": "orbital make-up of the electronic states", "method": {"name": "r²SCAN, with Löwdin's projections of the states", "program": "our DFT code", "known_error": "In our tests on 61 crystals, our DFT code and VASP agreed within 0.05 eV on a centre and 1 point on a share nine times in ten, but another choice of orbitals often changes a share by 10 to 60% of itself, and typically moves a centre by 0.1 eV, or by 0.3 for an early metal's d and 0.7 for a metal's p."}, "notes": ["Our DFT code projects the states on free atoms' orbitals, made orthogonal by Löwdin's method, and our own script averages over energy, so counts and shares are approximate.", "A shell's centre is the mean energy of the middle 80% of its filled states, over all its element's atoms, and its marks are the means around their 10% and 90% points. Its count includes its share of the bonds, so a formally empty shell has one too.", "Energies are from the Fermi level, and states are counted down to −12 eV, or −17 for Sn 5s, Sn 5p, As 4s and As 4p. A shell may have gaps between its marks, so its centre is a mean and needn't be a level. Weight in a distant band can pull a mark far out, and the centre too.", "Densities of states are of both spins, and are converged to about 5%, except beside narrow peaks and in dips. Those at the Fermi level are averaged over about 0.1 eV, so beside a steep edge they take in its tail.", "The rest of the states lies in shells that aren't named, such as most elements' outer s, or in no orbital, as between the atoms. Most metals' empty p shells aren't projected on, so their neighbours' counts and shares take in part of that weight.", "The empty d shell of Sr is projected on for the shares, and not for the counts.", "The d shell of Sr is wide enough to take in part of the neighbours' states, so its weight at the Fermi level can be too high.", "These states are calculated without spin–orbit coupling, which would split Pt 5d and Sn 5p."], "structure": {"cell": {"a": 4.487, "c": 10.31}, "sites": [["Sr", "2g", 0, 0.5, 0.2399], ["Pt", "1a", 0, 0, 0], ["Pt", "1b", 0.5, 0.5, 0], ["Pt", "2g", 0, 0.5, 0.6365], ["Sn", "1c", 0.5, 0.5, 0.5], ["As", "1d", 0, 0, 0.5], ["As", "2g", 0, 0.5, 0.8768]], "relaxed_in": "r²SCAN", "starting_structure": "a calculated one from the Alexandria database"}, "values": {"filled_shells": {"Pt 5d": {"electrons_per_atom": 9.0, "centre_eV": -3.52, "lower_mark_eV": -5.4, "upper_mark_eV": -1.5}, "Sn 5s": {"electrons_per_atom": 1.5, "centre_eV": -7.7, "lower_mark_eV": -9.8, "upper_mark_eV": -1.7}, "Sn 5p": {"electrons_per_atom": 2.8, "centre_eV": -3.59, "lower_mark_eV": -7.8, "upper_mark_eV": -0.5}, "As 4s": {"electrons_per_atom": 1.7, "centre_eV": -11.7, "lower_mark_eV": -12.7, "upper_mark_eV": -4.3}, "As 4p": {"electrons_per_atom": 3.7, "centre_eV": -4.27, "lower_mark_eV": -6.5, "upper_mark_eV": -0.7}}, "states_at_the_fermi_level_per_eV_per_atom": 0.6, "mean_states_per_eV_per_atom_in_ranges_from_the_fermi_level": {"−1.5 to 0 eV": 0.53, "−0.3 to 0 eV": 0.57, "0 to 0.3 eV": 0.46, "0 to 1.5 eV": 0.35}, "shares_at_the_fermi_level_percent": {"Pt 5d": 34, "As 4p": 28, "Sr 4d": 14, "Sn 5p": 8, "As 4s": 5, "Sn 5s": 2, "the rest": 9}, "states_at_the_fermi_level_per_eV_per_atom_of_its_element": {"Sr 4d": 0.42, "Pt 5d": 0.51, "Sn 5s": 0.14, "Sn 5p": 0.46, "As 4s": 0.096, "As 4p": 0.56}}, "ground_state": {"method": "r²SCAN", "program": "our DFT code", "energy_above_hull_meV_per_atom": 127, "magnetic_order": "none"}, "notes_on_the_results": {"notes": ["Within 1.5 eV of the Fermi level the density of states, per eV and atom and averaged over about 0.1 eV, is highest (0.71) at −0.85 eV. It stays above half of that from −1.28 to +0.53 eV. Within 1.5 eV of the Fermi level it is lowest (0.25) at +1.05 eV."]}, "run_times": {"this_property": ["Our DFT code, r²SCAN single point with density of states, 2 runs (10 atoms, 256 k-points, 1,575-point k-mesh for the density of states): 53 to 66 s each on 16 vCPUs (Intel Xeon).", "Of these, the runs added for the analysis of the shells (methods run: r²SCAN) used 18 vCPU-minutes.", "Of these, the runs added for the analysis of the Fermi level (methods run: r²SCAN) used 14 vCPU-minutes.", "A calculation may also rest on runs that weren't added for it."]}}